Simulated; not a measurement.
{"formula": "SrCa2Fe6As6", "space_group": "C2/m", "property": "altermagnetism and spin splitting", "method": {"name": "r²SCAN", "program": "dft", "known_error": "Its classing of a given order agreed with a second analysis for all 137 antiferromagnets in our tests, so it is as sure as the calculated order and structure."}, "notes": ["The remaining notes are on the crystal's structure and ground state.", "r²SCAN puts the magnetic metals Cr, Fe and Co too low in energy beside many of their compounds, so one that has been made can seem unstable, most of all where that element is among its competing phases.", "In square sheets of Fe in tetrahedra, r²SCAN gives moments that are too large, and often a gap. Real crystals with such sheets are mostly metals, with smaller moments or, as in FeSe and LiFeAs, no magnetic order.", "r²SCAN can give a metal moments that are too large, or that the real one lacks, and can choose the wrong order."], "values": {"is_altermagnet": false, "largest_spin_moment_within_a_sphere_μB": 2.82, "best_other_order_less_best_altermagnet_meV_per_magnetic_atom": -72}, "structure": {"cell": {"a": 16.804, "b": 5.432, "c": 6.813, "beta": 113.11}, "sites": [["Sr", "2a", 0, 0, 0], ["Ca", "4i", 0.3317, 0, 0.664], ["Fe", "4h", 0, 0.2472, 0.5], ["Fe", "8j", 0.1671, 0.2486, 0.8346], ["As", "4i", 0.1228, 0, 0.5145], ["As", "4i", 0.2127, 0, 0.1575], ["As", "4i", 0.4545, 0, 0.1824]], "relaxed_in": "r²SCAN", "starting_structure": "a calculated one from the Materials Project"}, "ground_state": {"method": "r²SCAN", "program": "dft", "energy_above_hull_meV_per_atom": 8, "magnetic_order": "antiferromagnetic"}, "notes_on_the_results": {"notes": ["In the calculated order, spins are parallel out to 2.75 Å, and opposed in all of the Fe2–Fe2 pairs at 2.81 Å and in all of the Fe1–Fe2 pairs at 2.84 Å. An element's sites are numbered as they come in the structure. The real crystal's pattern can be another.", "It isn't an altermagnet, since a translation takes one spin's atoms to the other's, which makes the two spins' bands the same at every k-point. Of the orders that were searched, the best altermagnet lies 72 meV per Fe higher. That compares the best order of each sort on the structure and k-points of the search's rougher runs, and so leaves out what each gains by relaxing."]}}